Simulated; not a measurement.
{"material": "amorphous SiO₂/largely crystalline HfO₂ with an oxide layer of 50% Ce and 50% Li", "family": "dipole layers between amorphous silica and largely crystalline hafnia", "design": {"dopant": "Li", "codopant": "Ce", "share": 50}, "added_cations_1e14_per_cm2": {"Ce": 3.63, "Li": 3.63}, "method": "Learned potentials made this structure. NEP89 quenched the two films, and PET-MAD relaxed them, and then, with every mass set to 25 u, melted the middle of the stack at 5000 K, held it at 3200 K for 4.5 ps, cooled it to 1400 K in 9 ps and then to 100 K, and relaxed it. r²SCAN at 500 eV (PAW, Γ point, dipole correction) then relaxed it for up to 12 steps, towards 0.12 eV/Å. Atoms tagged 0 stayed where the potentials put them, and those tagged 2 moved as one body. The undoped stacks' and crystalline oxides' values were calculated beforehand in the DFT code, with the same PAW files. A threshold shift is the vacuum step of a blank, which is the same stack with a layer of HfO₂, less this stack's.", "check_against_measurements": "This method missed its check: for six elements, differences between mean shifts were 0.32 V off, where 0.25 was allowed and predicting no change gives 0.44. That supports a large change's direction, and not its size. The other quantities are unchecked. No measured shift was compared for Ce. No measured shift was compared for Li.", "limits": "There is no silicon channel, gate metal or fixed charge, and the layer was put at the interface by hand. The potentials have no explicit long-range electrostatics. PET-MAD's energies favour large dipoles more than r²SCAN's do, so it probably exaggerates differences between layers. The slab's free faces can set its gap. The melt's height is fixed by an assumed volume for each oxide, which the added thickness mostly repeats.", "note": "This is one small glass. Its step scatters from glass to glass by 0.6 to 1.2 V, depending on the layer, so only the mean of many is a prediction. A state's shares are as the DFT code divides it among the atoms, and another division would give other shares.", "zero_of_the_shifts": "The blank only adds HfO₂ to HfO₂, which should shift nothing, yet its vacuum step lies 0.26 ± 0.05 V from that of the stack with no layer, for an unknown cause. So the zero of these shifts is unsure by about that much, and those from the blank were mostly more negative than the measured ones.", "threshold_shift_of_all_cells_V": {"mean": -0.729, "standard_error": 0.064, "cells": 121, "mean_from_the_stack_with_no_layer": -0.467}, "r2SCAN": {"vacuum_step_hafnia_less_silica_eV": 0.149, "slab_gap_eV": 0.991, "highest_filled_state_shares": {"O": 0.95, "Si": 0.0, "Hf": 0.04, "Ce": 0.0, "Li": 0.0}, "lowest_empty_state_shares": {"O": 0.04, "Si": 0.0, "Hf": 0.0, "Ce": 0.96, "Li": 0.0}, "threshold_shift_V": -1.176, "largest_force_left_eV_per_angstrom": 0.119, "dopants": {"Ce": {"effective_coordination_number": 4.54, "oxygen_bond_angstrom": 2.196, "share_of_its_oxygens_on_Si": 0.35, "share_of_its_oxygens_on_Hf": 0.59}, "Li": {"effective_coordination_number": 3.68, "oxygen_bond_angstrom": 2.023, "share_of_its_oxygens_on_Si": 0.56, "share_of_its_oxygens_on_Hf": 0.56}}, "Si_O_Si_bridges": 40, "oxygens_on_one_Si": 16, "O_O_bonds": 0}, "structure_from_the_learned_potentials": {"cell_angstrom": [10.5, 10.5, 28.0], "elements": "O Si O Si O O O O O O Si O Si O O O O Si O Si O O O Si O O Si O O O O Si Si Si O O Si O Si O O O O O O O Si Si Si O Si O Si Si O Si O O O O Si O Si Si O O O O O O Si O O Hf O O O O O O O Hf O O Hf O O Hf Hf Hf Hf O O O O O Hf O O O O O Hf O Hf Hf Hf O Hf O Hf Hf O O O Hf O Hf Hf O O O O Hf O O O O O O Hf O O Hf O O Hf O O Hf Hf O O O Ce Li O Li Li Ce O O O Li O O Ce Ce O O O O", "tags": "100011000101101101011011100110011111000111001110001001111000010000000100112112122211122211122211212112212121122112112112212212222112221121122211111111111111111111", "positions_angstrom": [[1.041, 3.642, 9.738], [8.499, 0.38, 6.231], [6.005, 5.307, 7.823], [9.253, 5.872, 6.766], [4.755, 7.04, 14.201], [7.028, 3.404, 9.562], [2.183, 1.842, 8.012], [8.112, 10.235, 7.674], [0.698, 2.908, 6.091], [6.568, 8.991, 9.222], [9.8, 2.844, 6.938], [9.904, 5.727, 10.296], [1.006, 2.155, 9.123], [5.594, 0.103, 7.205], [3.599, 4.015, 12.282], [10.063, 1.797, 12.461], [1.512, 9.627, 7.68], [7.504, 8.528, 10.446], [10.091, 1.973, 8.275], [9.011, 6.886, 9.653], [4.603, 4.277, 9.824], [7.318, 10.379, 5.219], [6.133, 0.99, 9.414], [4.583, 4.916, 11.338], [9.968, 1.639, 17.102], [7.854, 5.862, 5.934], [1.434, 7.113, 5.917], [0.546, 9.913, 12.315], [2.837, 8.294, 9.636], [1.994, 0.681, 5.651], [9.397, 4.352, 7.305], [1.314, 8.756, 13.212], [0.855, 0.967, 11.958], [0.751, 4.911, 10.728], [0.344, 7.662, 13.868], [7.138, 9.073, 11.892], [5.011, 2.874, 6.016], [5.503, 6.865, 5.716], [4.252, 7.87, 5.724], [7.509, 6.855, 10.363], [2.336, 8.008, 12.18], [0.925, 1.038, 10.298], [9.069, 6.907, 8.03], [4.816, 9.271, 5.008], [9.144, 8.53, 10.033], [1.919, 5.98, 10.435], [7.008, 1.962, 10.395], [2.5, 8.381, 8.072], [2.096, 2.129, 6.407], [8.59, 2.023, 6.209], [2.814, 7.236, 10.876], [5.71, 4.23, 5.435], [5.738, 3.947, 8.7], [9.258, 2.477, 13.714], [6.11, 2.178, 11.74], [8.213, 8.457, 16.717], [0.734, 4.438, 12.261], [1.685, 7.072, 7.536], [0.053, 6.23, 5.798], [9.991, 10.393, 5.925], [1.025, 9.971, 6.15], [5.961, 5.026, 12.188], [6.66, 10.376, 8.386], [6.28, 5.552, 6.222], [3.852, 8.416, 7.19], [5.303, 1.534, 5.134], [3.381, 3.003, 5.982], [5.571, 2.79, 7.561], [1.128, 8.597, 5.322], [2.204, 1.603, 12.591], [5.718, 0.02, 5.582], [2.946, 6.941, 5.231], [1.388, 5.234, 19.366], [4.86, 9.176, 17.522], [6.422, 9.266, 21.172], [8.152, 5.712, 19.258], [4.697, 7.799, 19.04], [6.419, 4.019, 21.174], [8.346, 1.125, 10.599], [8.172, 3.693, 22.984], [8.172, 8.944, 22.985], [4.67, 5.134, 21.467], [6.831, 8.162, 17.613], [5.894, 5.665, 17.008], [6.326, 1.48, 18.911], [9.92, 9.267, 21.169], [1.178, 1.251, 22.932], [8.17, 10.382, 21.459], [3.672, 6.0, 15.566], [2.905, 1.059, 18.812], [0.801, 3.004, 16.603], [9.924, 1.293, 20.978], [4.672, 1.251, 22.931], [2.918, 4.02, 21.174], [8.116, 1.33, 14.056], [4.678, 4.276, 15.065], [4.672, 10.381, 21.46], [4.41, 2.438, 18.433], [1.169, 3.691, 22.992], [7.794, 9.312, 15.41], [3.587, 7.591, 16.833], [6.421, 6.543, 20.982], [2.92, 7.797, 22.564], [6.85, 3.208, 18.266], [2.92, 2.544, 22.559], [3.352, 0.437, 15.066], [9.921, 2.547, 22.56], [3.215, 0.048, 17.08], [2.068, 3.565, 13.565], [1.166, 8.944, 22.986], [1.171, 5.132, 21.467], [6.586, 0.464, 15.313], [2.389, 2.312, 15.314], [2.923, 1.297, 20.972], [0.043, 3.054, 14.584], [3.025, 6.569, 18.691], [4.666, 3.691, 22.988], [6.294, 6.445, 18.8], [9.857, 0.356, 18.563], [9.924, 4.016, 21.173], [8.164, 1.254, 22.929], [6.345, 2.5, 15.784], [1.177, 6.504, 22.936], [1.169, 10.383, 21.459], [1.192, 0.001, 19.318], [2.925, 6.547, 20.98], [2.919, 9.272, 21.177], [9.92, 6.543, 20.982], [8.172, 6.503, 22.938], [8.986, 7.037, 16.425], [5.297, 3.791, 17.104], [6.419, 1.294, 20.973], [4.672, 8.941, 22.985], [6.422, 7.795, 22.564], [3.243, 4.97, 17.3], [6.313, 0.292, 17.285], [9.921, 7.799, 22.561], [4.688, 5.226, 19.377], [4.687, 10.484, 19.297], [6.419, 2.546, 22.557], [8.173, 5.133, 21.464], [4.671, 6.5, 22.942], [9.326, 9.185, 17.673], [4.922, 1.228, 13.989], [6.176, 3.287, 13.719], [2.863, 3.898, 19.011], [1.288, 7.553, 18.334], [4.302, 1.515, 12.125], [9.513, 0.163, 9.518], [6.371, 7.173, 13.061], [4.26, 6.546, 11.189], [8.106, 6.493, 13.833], [1.757, 2.571, 18.274], [8.271, 0.25, 12.3], [2.196, 9.59, 14.277], [2.004, 5.262, 14.647], [10.159, 6.36, 18.511], [9.928, 5.878, 14.709], [8.066, 0.406, 19.383], [10.481, 4.821, 16.712], [8.37, 3.817, 13.552], [4.982, 9.685, 15.445]]}, "structure_after_r2SCAN": {"cell_angstrom": [10.5, 10.5, 28.0], "elements": "O Si O Si O O O O O O Si O Si O O O O Si O Si O O O Si O O Si O O O O Si Si Si O O Si O Si O O O O O O O Si Si Si O Si O Si Si O Si O O O O Si O Si Si O O O O O O Si O O Hf O O O O O O O Hf O O Hf O O Hf Hf Hf Hf O O O O O Hf O O O O O Hf O Hf Hf Hf O Hf O Hf Hf O O O Hf O Hf Hf O O O O Hf O O O O O O Hf O O Hf O O Hf O O Hf Hf O O O Ce Li O Li Li Ce O O O Li O O Ce Ce O O O O", "tags": "100011000101101101011011100110011111000111001110001001111000010000000100112112122211122211122211212112212121122112112112212212222112221121122211111111111111111111", "positions_angstrom": [[1.05, 3.613, 9.747], [8.499, 0.38, 6.231], [6.005, 5.307, 7.823], [9.253, 5.872, 6.766], [4.692, 7.043, 13.968], [7.095, 3.419, 9.478], [2.183, 1.842, 8.012], [8.112, 10.235, 7.674], [0.698, 2.908, 6.091], [6.571, 8.995, 9.23], [9.8, 2.844, 6.938], [9.964, 5.745, 10.284], [1.009, 2.136, 9.114], [5.594, 0.103, 7.205], [3.756, 4.082, 12.299], [10.316, 1.84, 12.324], [1.512, 9.627, 7.68], [7.521, 8.51, 10.438], [10.091, 1.973, 8.275], [9.046, 6.889, 9.652], [4.662, 4.259, 9.859], [7.318, 10.379, 5.219], [6.188, 1.008, 9.411], [4.727, 4.981, 11.342], [10.391, 1.638, 17.011], [7.854, 5.862, 5.934], [1.434, 7.113, 5.917], [0.683, 9.884, 12.31], [2.86, 8.319, 9.622], [1.994, 0.681, 5.651], [9.397, 4.352, 7.305], [1.467, 8.722, 13.201], [1.042, 0.901, 11.859], [0.814, 4.922, 10.701], [0.515, 7.61, 13.854], [7.207, 9.08, 11.886], [5.011, 2.874, 6.016], [5.503, 6.865, 5.716], [4.252, 7.87, 5.724], [7.546, 6.848, 10.348], [2.435, 7.964, 12.137], [0.996, 0.94, 10.205], [9.069, 6.907, 8.03], [4.816, 9.271, 5.008], [9.167, 8.537, 10.015], [1.988, 5.968, 10.355], [7.114, 1.995, 10.334], [2.5, 8.381, 8.072], [2.096, 2.129, 6.407], [8.59, 2.023, 6.209], [2.891, 7.214, 10.82], [5.71, 4.23, 5.435], [5.738, 3.947, 8.7], [9.508, 2.458, 13.604], [6.266, 2.248, 11.691], [8.622, 8.484, 16.545], [0.846, 4.486, 12.243], [1.685, 7.072, 7.536], [0.053, 6.23, 5.798], [9.991, 10.393, 5.925], [1.025, 9.971, 6.15], [6.112, 5.128, 12.165], [6.66, 10.376, 8.386], [6.28, 5.552, 6.222], [3.852, 8.416, 7.19], [5.303, 1.534, 5.134], [3.381, 3.003, 5.982], [5.571, 2.79, 7.561], [1.128, 8.597, 5.322], [2.427, 1.544, 12.395], [5.718, 0.02, 5.582], [2.946, 6.941, 5.231], [1.854, 5.218, 19.211], [5.274, 9.133, 17.38], [6.899, 9.251, 21.022], [8.626, 5.714, 19.137], [5.132, 7.793, 18.901], [6.897, 4.004, 21.023], [8.447, 1.147, 10.533], [8.65, 3.678, 22.834], [8.649, 8.93, 22.835], [5.147, 5.119, 21.316], [7.269, 8.191, 17.479], [6.599, 5.607, 16.939], [6.784, 1.423, 18.758], [10.398, 9.252, 21.018], [1.656, 1.236, 22.781], [8.648, 10.367, 21.308], [3.811, 5.944, 15.432], [3.369, 1.058, 18.686], [1.189, 3.003, 16.496], [10.401, 1.278, 20.827], [5.15, 1.236, 22.781], [3.396, 4.005, 21.024], [8.391, 1.294, 13.904], [5.109, 4.47, 15.014], [5.15, 10.366, 21.309], [4.875, 2.435, 18.341], [1.646, 3.676, 22.842], [8.115, 9.266, 15.219], [4.012, 7.53, 16.69], [6.898, 6.529, 20.832], [3.398, 7.782, 22.413], [7.344, 3.119, 18.087], [3.398, 2.529, 22.408], [3.656, 0.352, 14.967], [10.399, 2.532, 22.409], [3.646, 0.022, 16.947], [2.202, 3.452, 13.424], [1.644, 8.929, 22.836], [1.648, 5.117, 21.316], [6.882, 0.447, 15.146], [2.677, 2.234, 15.136], [3.401, 1.282, 20.821], [0.279, 2.968, 14.513], [3.462, 6.563, 18.582], [5.144, 3.676, 22.837], [6.782, 6.481, 18.683], [10.322, 0.334, 18.44], [10.402, 4.001, 21.022], [8.641, 1.239, 22.779], [6.639, 2.505, 15.626], [1.654, 6.489, 22.785], [1.647, 10.368, 21.308], [1.666, -0.007, 19.17], [3.403, 6.532, 20.829], [3.397, 9.257, 21.026], [10.398, 6.528, 20.832], [8.65, 6.488, 22.787], [9.372, 7.041, 16.295], [5.766, 3.849, 17.06], [6.897, 1.279, 20.823], [5.15, 8.926, 22.835], [6.899, 7.78, 22.413], [3.675, 4.952, 17.193], [6.686, 0.269, 17.095], [10.399, 7.784, 22.411], [5.195, 5.204, 19.192], [5.138, 10.451, 19.14], [6.896, 2.531, 22.406], [8.65, 5.118, 21.314], [5.149, 6.486, 22.791], [9.764, 9.232, 17.435], [5.179, 1.21, 13.906], [6.422, 3.365, 13.643], [3.326, 3.876, 18.888], [1.748, 7.554, 18.201], [4.567, 1.44, 12.063], [9.564, 0.106, 9.465], [6.519, 7.277, 13.255], [4.354, 6.567, 11.071], [8.188, 6.392, 13.894], [2.222, 2.563, 18.1], [8.442, 0.228, 12.199], [2.402, 9.557, 14.219], [2.163, 5.068, 14.633], [10.601, 6.355, 18.407], [10.112, 5.757, 14.655], [8.519, 0.347, 19.219], [10.784, 4.797, 16.615], [8.65, 3.813, 13.458], [5.343, 9.581, 15.248]]}, "run_times": ["melt and quench of 2 cells with the learned potential PET-MAD, 64 runs (162 atoms): 2,129 to 5,358 s each on 4 vCPUs (AMD EPYC, Intel Xeon).", "r²SCAN relaxation, 128 runs (162 atoms): 332 to 5,263 s each on 16 vCPUs (AMD EPYC, Intel Xeon).", "HSE06 single point, 4 runs (162 atoms): 456 to 1,578 s each on 16 vCPUs (AMD EPYC, Intel Xeon)."]}